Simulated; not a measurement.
{"series": "Si in place of P at the dislocations of InP", "what_changes": "the dislocation", "about": "These values are gathered from the members' own records, and the series may have further members that aren't given here. A pair of members is compared in the methods that have both. The methods disagree on it if two put it in opposite orders, each by more than any stated margin, and it's otherwise too close to tell if one is within that margin. Signs are counted likewise. A percentage is null where the mean size is within the margin. Agreement between methods doesn't show that they're right.", "quantities": [{"quantity": "the binding energy at the best place found, with the Fermi level at mid-gap unless a note says otherwise, in eV (positive for attraction)", "methods_and_checks": ["Plane-wave PAW DFT, on periodic arrays of dislocations 1 to 4 nm apart. r²SCAN relaxed the structures, and the other methods are single points. This kind of calculation missed its small check against measurements. In Si, r²SCAN binds neutral O 44% and neutral B 90% more strongly than measured, and neutral Au 53% more weakly, though measurements average over sites. A weaker check of sites, mostly against images of nitride alloys, passed with 9 of 10: in eight cases in GaN, AlN and diamond (four from one experiment) r²SCAN puts the solute on the observed side of the core, as its size alone would, and in GaN it picks the dislocation that gathers more Al, but not the one that gathers more Mg. Binding energies in other hosts, and the charge levels, are unchecked."], "members": [{"member": "30° Shockley partial (In core)", "note": "Its charge is +1 at the core and −1 in the perfect crystal. Its Fermi level is 65% of the way up the gap. Its record lists doubts.", "r²SCAN": 0.43, "HSE06": 0.55, "dielectric-dependent r²SCAN hybrid": 0.36}, {"member": "30° Shockley partial (P core)", "note": "Its charge is −1 at the core and −1 in the perfect crystal. Its record lists doubts.", "r²SCAN": 0.71, "HSE06": 0.73}, {"member": "90° Shockley partial (In core; double period)", "note": "Its charge is +1 at the core and −1 in the perfect crystal. Its Fermi level is 64% of the way up the gap. Its record lists doubts.", "HSE06": 0.7}, {"member": "90° Shockley partial (P core; double period)", "note": "Its charge is −1 at the core and −1 in the perfect crystal. Its record lists doubts.", "r²SCAN": 1.08, "HSE06": 1.11, "dielectric-dependent r²SCAN hybrid": 1.12}, {"member": "perfect 60° dislocation (In core)", "note": "Its charge is −1 at the core and −1 in the perfect crystal. Its record lists doubts.", "r²SCAN": 0.7, "HSE06": 0.73, "dielectric-dependent r²SCAN hybrid": 0.72}, {"member": "perfect 60° dislocation (P core)", "note": "Its charge is +1 at the core and −1 in the perfect crystal. Its Fermi level is 63% of the way up the gap. Its record lists doubts.", "r²SCAN": 1.23, "HSE06": 1.41, "dielectric-dependent r²SCAN hybrid": 1.2}, {"member": "Lomer edge dislocation (In core)", "note": "Its charge is +1 at the core and −1 in the perfect crystal. Its record lists doubts."}, {"member": "Lomer edge dislocation (P core)", "note": "Its charge is −1 at the core and −1 in the perfect crystal. Its record lists doubts.", "r²SCAN": 0.86, "HSE06": 0.89, "dielectric-dependent r²SCAN hybrid": 0.9}, {"member": "perfect screw dislocation (glide set)", "note": "Its charge is +1 at the core and −1 in the perfect crystal. Its record lists doubts.", "r²SCAN": 0.7, "HSE06": 1.01, "dielectric-dependent r²SCAN hybrid": 0.82}]}]}